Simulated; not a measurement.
{"series": "the step Si–Si + H₂O → Si–OH + H–Si, at the O vacancy of amorphous SiO₂ in a stack of SiO₂ on the polar faces of 4H-SiC, by its depth at interface 1, the Si face, (0001), of 4H-SiC under SiO₂", "what_changes": "its depth, and with it the local bonds and strain, which differ from site to site", "about": "These values are gathered from the members' own records, and the series may have further members that aren't given here. A pair of members is compared in the methods that have both. The methods disagree on it if two put it in opposite orders, each by more than any stated margin, and it's otherwise too close to tell if one is within that margin. Signs are counted likewise. A percentage is null where the mean size is within the margin. Agreement between methods doesn't show that they're right.", "quantities": [{"quantity": "the barrier from the start, in eV", "methods_and_checks": ["Plane-wave PAW DFT, with waves that fade out about a cutoff of 510 eV and end at 561, the one k-point (¼, ¼, ¼) and 0.01 eV of Gaussian smearing. A learned potential proposed each route, and r²SCAN and HSE06 each relaxed its ends and its elastic band, unless a member's note says otherwise. The other hybrids are single points on HSE06's path, and the other functionals on r²SCAN's. Each member has its own lowest route, so the partner atoms can differ, as well as what the series changes. A route has a start and an end. Each is this route's own local minimum, with the reactants or the products side by side, and their lowest form can lie well under it. A site alone was relaxed once from the clean stack's structure, with no search for lower forms. Against 10 measured activation energies of H₂'s reaction with dangling bonds and of the H's loss, with zero-point terms, HSE06 was 0.35 eV off on average (16% of their size). That missed our marks, but beat predicting no change between like cases. The others' mean misses were: HISS 0.36 eV (17%), r²SCAN 0.39 eV (18%). At the Si and Ge of a channel, its barriers counted from H₂ in the gas were on average 0.33 eV too low (21%), and its energies to free an H atom 0.48 eV too high (18%). Some of the measured barriers count from H₂ dissolved in the oxide, which could move that first error by 0.1 eV (6%) either way. Those are all in Si, SiGe, SiC or SiO₂, and no other material's, passivant's or step's energy was checked."], "members": [{"member": "at a depth of 0.9 Å (O253, which was bonded to four O)", "note": "In HSE06 and r²SCAN the step between the relaxed ends differs from its name, as Si215–O283 also forms. In HSE06 and r²SCAN the program warned that an end may lie above its minimum, which would make the barrier from it too low. In HSE06 the path passes a well of at least 1.00 eV, so it is more than one step, and only one of its tops was climbed. In r²SCAN the path passes a well of at least 0.81 eV, so it is more than one step, and only one of its tops was climbed.", "HSE06": 2.09, "HISS": 2.09, "r²SCAN": 1.95, "r²SCAN+rVV10": 1.96, "RPBE": 2.39}, {"member": "at a depth of 3.1 Å (O278, which was bonded to four O)", "note": "In r²SCAN the path passes a well of at least 0.71 eV, so it is more than one step, and only one of its tops was climbed."}, {"member": "at a depth of 5.2 Å (O221, which was bonded to four O)", "HSE06": 1.23, "HISS": 1.26, "r²SCAN": 1.25, "r²SCAN+rVV10": 1.24, "RPBE": 1.45}]}, {"quantity": "the reverse barrier, in eV", "methods_and_checks": ["Plane-wave PAW DFT, with waves that fade out about a cutoff of 510 eV and end at 561, the one k-point (¼, ¼, ¼) and 0.01 eV of Gaussian smearing. A learned potential proposed each route, and r²SCAN and HSE06 each relaxed its ends and its elastic band, unless a member's note says otherwise. The other hybrids are single points on HSE06's path, and the other functionals on r²SCAN's. Each member has its own lowest route, so the partner atoms can differ, as well as what the series changes. A route has a start and an end. Each is this route's own local minimum, with the reactants or the products side by side, and their lowest form can lie well under it. A site alone was relaxed once from the clean stack's structure, with no search for lower forms. Against 10 measured activation energies of H₂'s reaction with dangling bonds and of the H's loss, with zero-point terms, HSE06 was 0.35 eV off on average (16% of their size). That missed our marks, but beat predicting no change between like cases. The others' mean misses were: HISS 0.36 eV (17%), r²SCAN 0.39 eV (18%). At the Si and Ge of a channel, its barriers counted from H₂ in the gas were on average 0.33 eV too low (21%), and its energies to free an H atom 0.48 eV too high (18%). Some of the measured barriers count from H₂ dissolved in the oxide, which could move that first error by 0.1 eV (6%) either way. Those are all in Si, SiGe, SiC or SiO₂, and no other material's, passivant's or step's energy was checked."], "members": [{"member": "at a depth of 0.9 Å (O253, which was bonded to four O)", "note": "In HSE06 and r²SCAN the step between the relaxed ends differs from its name, as Si215–O283 also forms. In HSE06 and r²SCAN the program warned that an end may lie above its minimum, which would make the barrier from it too low. In HSE06 the path passes a well of at least 1.00 eV, so it is more than one step, and only one of its tops was climbed. In r²SCAN the path passes a well of at least 0.81 eV, so it is more than one step, and only one of its tops was climbed.", "HSE06": 2.37, "HISS": 2.57, "r²SCAN": 2.2, "r²SCAN+rVV10": 2.16, "RPBE": 2.21}, {"member": "at a depth of 3.1 Å (O278, which was bonded to four O)", "note": "In r²SCAN the path passes a well of at least 0.71 eV, so it is more than one step, and only one of its tops was climbed.", "HSE06": 3.98, "HISS": 4.32, "r²SCAN": 3.92, "r²SCAN+rVV10": 3.89, "RPBE": 3.75}, {"member": "at a depth of 5.2 Å (O221, which was bonded to four O)", "HISS": 3.53, "r²SCAN": 3.22, "RPBE": 2.79}]}, {"quantity": "the reaction energy, in eV", "methods_and_checks": ["Plane-wave PAW DFT, with waves that fade out about a cutoff of 510 eV and end at 561, the one k-point (¼, ¼, ¼) and 0.01 eV of Gaussian smearing. A learned potential proposed each route, and r²SCAN and HSE06 each relaxed its ends and its elastic band, unless a member's note says otherwise. The other hybrids are single points on HSE06's path, and the other functionals on r²SCAN's. Each member has its own lowest route, so the partner atoms can differ, as well as what the series changes. A route has a start and an end. Each is this route's own local minimum, with the reactants or the products side by side, and their lowest form can lie well under it. A site alone was relaxed once from the clean stack's structure, with no search for lower forms. Against 10 measured activation energies of H₂'s reaction with dangling bonds and of the H's loss, with zero-point terms, HSE06 was 0.35 eV off on average (16% of their size). That missed our marks, but beat predicting no change between like cases. The others' mean misses were: HISS 0.36 eV (17%), r²SCAN 0.39 eV (18%). At the Si and Ge of a channel, its barriers counted from H₂ in the gas were on average 0.33 eV too low (21%), and its energies to free an H atom 0.48 eV too high (18%). Some of the measured barriers count from H₂ dissolved in the oxide, which could move that first error by 0.1 eV (6%) either way. Those are all in Si, SiGe, SiC or SiO₂, and no other material's, passivant's or step's energy was checked."], "members": [{"member": "at a depth of 0.9 Å (O253, which was bonded to four O)", "note": "In HSE06 and r²SCAN the step between the relaxed ends differs from its name, as Si215–O283 also forms. In HSE06 and r²SCAN the program warned that an end may lie above its minimum, which would make the barrier from it too low. In HSE06 the path passes a well of at least 1.00 eV, so it is more than one step, and only one of its tops was climbed. In r²SCAN the path passes a well of at least 0.81 eV, so it is more than one step, and only one of its tops was climbed.", "HSE06": -0.27, "HISS": -0.48, "r²SCAN": -0.25, "r²SCAN+rVV10": -0.2, "RPBE": 0.18}, {"member": "at a depth of 3.1 Å (O278, which was bonded to four O)", "note": "In r²SCAN the path passes a well of at least 0.71 eV, so it is more than one step, and only one of its tops was climbed.", "HSE06": -0.8, "HISS": -0.94, "r²SCAN": -0.89, "r²SCAN+rVV10": -0.88, "RPBE": -0.6}, {"member": "at a depth of 5.2 Å (O221, which was bonded to four O)", "HSE06": -1.95, "HISS": -2.28, "r²SCAN": -1.97, "r²SCAN+rVV10": -1.94, "RPBE": -1.34}], "agreement": {"margin": 0.05, "all methods": {"on_each_member's_sign": {"agree": 2, "disagree": 1}, "on_each_pair's_order": {"agree": 3, "disagree": 0}}, "HISS against HSE06": {"on_each_member's_sign": {"agree": 3, "disagree": 0}, "on_each_pair's_order": {"agree": 3, "disagree": 0}, "mean_difference": -0.227, "mean_absolute_difference_as_percent_of_the_mean_size": 22.5, "mean_absolute_difference_in_changes_between_members_as_percent_of_their_mean_size": 11.3}, "r²SCAN against HSE06": {"on_each_member's_sign": {"agree": 3, "disagree": 0}, "on_each_pair's_order": {"agree": 3, "disagree": 0}, "mean_difference": -0.03, "mean_absolute_difference_as_percent_of_the_mean_size": 4.3, "mean_absolute_difference_in_changes_between_members_as_percent_of_their_mean_size": 6.5}, "r²SCAN+rVV10 against HSE06": {"on_each_member's_sign": {"agree": 3, "disagree": 0}, "on_each_pair's_order": {"agree": 3, "disagree": 0}, "mean_difference": 0.0, "mean_absolute_difference_as_percent_of_the_mean_size": 5.3, "mean_absolute_difference_in_changes_between_members_as_percent_of_their_mean_size": 8.9}, "RPBE against HSE06": {"on_each_member's_sign": {"agree": 2, "disagree": 1}, "on_each_pair's_order": {"agree": 3, "disagree": 0}, "mean_difference": 0.42, "mean_absolute_difference_as_percent_of_the_mean_size": 41.7, "mean_absolute_difference_in_changes_between_members_as_percent_of_their_mean_size": 24.4}}}, {"quantity": "the top's height over the separated reactants, with the site neutral, any molecule in the gas and any carrier at the band edge of 4H-SiC, in eV", "methods_and_checks": ["Plane-wave PAW DFT, with waves that fade out about a cutoff of 510 eV and end at 561, the one k-point (¼, ¼, ¼) and 0.01 eV of Gaussian smearing. A learned potential proposed each route, and r²SCAN and HSE06 each relaxed its ends and its elastic band, unless a member's note says otherwise. The other hybrids are single points on HSE06's path, and the other functionals on r²SCAN's. Each member has its own lowest route, so the partner atoms can differ, as well as what the series changes. A route has a start and an end. Each is this route's own local minimum, with the reactants or the products side by side, and their lowest form can lie well under it. A site alone was relaxed once from the clean stack's structure, with no search for lower forms. Against 10 measured activation energies of H₂'s reaction with dangling bonds and of the H's loss, with zero-point terms, HSE06 was 0.35 eV off on average (16% of their size). That missed our marks, but beat predicting no change between like cases. The others' mean misses were: HISS 0.36 eV (17%), r²SCAN 0.39 eV (18%). At the Si and Ge of a channel, its barriers counted from H₂ in the gas were on average 0.33 eV too low (21%), and its energies to free an H atom 0.48 eV too high (18%). Some of the measured barriers count from H₂ dissolved in the oxide, which could move that first error by 0.1 eV (6%) either way. Those are all in Si, SiGe, SiC or SiO₂, and no other material's, passivant's or step's energy was checked."], "members": [{"member": "at a depth of 0.9 Å (O253, which was bonded to four O)", "note": "In HSE06 and r²SCAN the step between the relaxed ends differs from its name, as Si215–O283 also forms. In HSE06 and r²SCAN the program warned that an end may lie above its minimum, which would make the barrier from it too low. In HSE06 the path passes a well of at least 1.00 eV, so it is more than one step, and only one of its tops was climbed. In r²SCAN the path passes a well of at least 0.81 eV, so it is more than one step, and only one of its tops was climbed.", "HSE06": 1.95, "HISS": 1.86, "r²SCAN": 1.57, "r²SCAN+rVV10": 1.35, "RPBE": 2.69}, {"member": "at a depth of 3.1 Å (O278, which was bonded to four O)", "note": "In r²SCAN the path passes a well of at least 0.71 eV, so it is more than one step, and only one of its tops was climbed."}, {"member": "at a depth of 5.2 Å (O221, which was bonded to four O)", "HSE06": 1.32, "HISS": 1.28, "r²SCAN": 1.12, "r²SCAN+rVV10": 0.9, "RPBE": 1.96}]}]}